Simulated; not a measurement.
{"reaction": "[Sn(SO₄)(H₂O)₃] + SO₄²⁻ ⇌ [Sn(SO₄)₂(H₂O)₂]²⁻ + H₂O", "what": "Binding of SO₄²⁻, to give Sn(II) with 2 × sulfate, at a net charge of −2", "ligand": {"name": "sulfate", "as_a_neutral_molecule": "H₂SO₄", "SMILES_without_its_movable_protons,_and_with_its_donors_numbered": "[O-:1]S([O-:2])(=[O:3])=[O:4]"}, "about": "An equilibrium in water at 25 °C and infinite dilution, of the sort that decides what wet etches, cleans and polishes dissolve and keep in solution. A complex here has one central atom, and is given in its lowest form found, with whatever number of bound waters that has. Ions and ligands are crossed to fill series, so many of these species would really precipitate, polymerise or react further, or form too slowly to be seen, and none of that is considered.", "series": ["Binding of SO₄²⁻, to give M(II) with 2 × sulfate, at a net charge of −2", "Binding of L, with a charge of −2, to give Sn(II) with 2 × L, at a net charge of −2", "Binding of SO₄²⁻, to give Sn(II) with n × sulfate, at a net charge of +2 − 2n"], "method": {"solvent": "There are two models of the water, both inside a continuum. The fuller one gives each solute 12 explicit outer waters, beyond any that are bound to its centre. The other has no outer waters. The continuum has no hydrogen bonds, and hydrates small or highly charged ions too weakly, so without outer waters a reaction that neutralises charge is often too favourable by many powers of ten.", "structures": "The learned potential OrbMol-v2, with a cheap continuum and corrections from DFT, searched the number of bound waters, the donors, the protons' places, the shape and the conformation. The lowest forms were then relaxed in B3LYP-D4 by PySCF, in C-PCM water with SMD's radii, with def2-SVP on H to F, def2-TZVP on heavier atoms (less the main groups' f functions), and diffuse functions on N, chalcogens and halogens. They were ranked by their free energy in ωB97M-V, the main method, less 8 kJ/mol for each bound water, which is our estimate of its gain from outer waters. The lowest was given outer waters, as were any close second and any likely form with one or two more bound waters, which may last only among outer ones. The lowest of those was then taken, by that method and the potential's vibrations, or by DFT's own where those were in doubt. It's used in every method. The model with no outer waters uses the form from which that cluster was begun, which needn't be its own lowest. Except under its clusters, a species is described below as it is with no outer waters.", "outer_waters": "The learned potential searched about 250 arrangements of the outer waters on that form, and B3LYP-D4 relaxed the whole of the likeliest cluster in which the solute keeps its protons and ligands. Its vibrations are from one-sided differences of DFT's forces, less the potential's estimate of their anharmonic error. A solute X has the chemical potential of X(H₂O)₁₂, less that of (H₂O)₁₂ at a twelfth of the liquid's concentration. One minimum so stands for the liquid's many arrangements. Bound waters may come off as it relaxes, which leaves more than 12 outer ones, and those further ones are subtracted at water's own chemical potential. The solute's conformation isn't searched again among the waters, so it may keep an inner hydrogen bond that they would really open. A free ligand, or an ion with only water's ligands, usually has the mean of two or three independent searches. Any CCSD(T) value with outer waters is ωB97M-V's, plus what CCSD(T) changes in the reaction without them, in which each proton is for this counted as H₃O⁺ less H₂O. There is none if a species has another form among the waters.", "free_energies": "All methods share the terms for nuclear motion: a rigid rotor with B3LYP-D4's unscaled harmonic vibrations, from differences of its forces, with Grimme's free-rotor entropy for modes under about 100 cm⁻¹. Small imaginary wavenumbers, which waters' nearly free turns often give, count as real. The terms include the spin's multiplicity and the symmetry number, which for a complex and its clusters is that of its donors on the nearest ideal polyhedron, halved if it's chiral and its ligand isn't. A linear complex has the whole molecule's, if that is larger. Other forms, conformers and orbital degeneracy aren't counted. Solutes are at 1 mol/L, and water is the pure liquid.", "energies": "Final energies are single points by PySCF, in the def2-TZVPD basis with density fitting, in SMD's continuum of water at 25 °C, with SMD18's radii for Br and I and at least 2 Å for each metal. Elements past Kr have def2's scalar-relativistic core potentials, and there is no other relativity, no spin–orbit coupling and no counterpoise correction. The second continuum is C-PCM, with 1.2 times the van der Waals radii (1.32 Å for H, and at least 2.4 Å for metals) and no surface tensions. The values in a vacuum are on the same structures. There most ions with two or more negative charges don't bind their last electrons, which only the basis holds in. CCSD(T) is a composite estimate of its basis limit in a vacuum, with ωB97M-V's solvation energy added: Hartree–Fock in quadruple zeta, MP2's correlation extrapolated from triple and quadruple zeta (both by PySCF), and Psi4's DLPNO-CCSD(T) less its local MP2 in triple zeta, with its normal cut-offs, but for a tight one on pairs and looser ones on triples. The bases are jun-cc-pV(n+d)Z for H, B to F and Al to Cl, cc-pwCVnZ for the d block, and aug-cc-pwCVnZ less its highest diffuse shell for the heavier p block, with core potentials from Cu on. The d block's outer cores and the heavier p block's d shells are correlated, and other cores are frozen. On 14 small reactions of ours, the local approximation was 0.014 eV (0.6% of their mean size) from canonical CCSD(T) on average, and at most 0.04 eV (3%), and bound every complex a little too weakly.", "water": "With outer waters, a water molecule's chemical potential is the step from (H₂O)₁₂ to (H₂O)₁₃, by the means of about 16 searches of each. Without them, it's that of one molecule in the continuum, at 55.34 mol/L.", "properties": "Charges, spins and Wiberg's bond orders are of ωB97M-V's orbitals in SMD, in intrinsic atomic orbitals that are built on the free atoms' Hartree–Fock orbitals. The frontier levels are that calculation's too, where the lowest empty one is often a diffuse state, and the dipole is about the centre of mass.", "tests": "Of 464 species that were searched again with twice the starts, 13 came out over 14 kJ/mol lower with outer waters, which is 2.5 powers of ten in a constant, and 13 as much higher. The largest fall was 25 kJ/mol. Of 925 searches of outer waters on ions that had several, 1 ended over 25 kJ/mol above their middle one, or the lower of two. Such a stray is left out, but wouldn't be noticed in a complex with a ligand, which nearly always has only one. In 189 reactions with no outer waters, ωB97M-V/def2-QZVPPD was 2.9 kJ/mol from the main method on average (4.2% of their free energies' mean size). In 189 reactions with no outer waters, ωB97M-V by Psi4 was 0.9 kJ/mol from the main method on average (1.3% of their free energies' mean size).", "runs": "The runs below include those on rival forms, whose warnings needn't apply to the forms that are used."}, "results": [{"model": "with 12 outer waters", "equation": "[Sn(SO₄)(H₂O)₃] + SO₄²⁻ ⇌ [Sn(SO₄)₂(H₂O)₂]²⁻ + H₂O", "known_error": "Against 553 binding constants that were measured, or follow from measured constants, ωB97M-V's values with 12 outer waters were 2.5 powers of ten off on average (50% of their mean size), with a mean error of +1.8. The other methods' average misses were: PBE0-D3(BJ) 3.3, r²SCAN-D4 2.9, CCSD(T) 2.5 (on 131). Between like-charged cases that differ only in the ion or the ligand, the 2741 changes were off by 67% of their measured mean size, and 92% of the 1754 of a power of ten or more had the right sign. Within one oxidation state, the 2708 changes were off by 67% of their measured mean size, and 92% of the 1736 of a power of ten or more had the right sign. The check of ωB97M-V, whose marks were 2 powers of ten, 50% and 85%, was missed. For the 270 with a ligand that we class, like this one, as binding by one donor, the mean error was +0.3, with a standard deviation of 1.9. For the 9 with this case's charges, the mean error was +1.2, with a standard deviation of 2.5. For the 15 with this ion, the mean error was +0.1, with a standard deviation of 3.9. For the 24 with this ligand, the mean error was +0.9, with a standard deviation of 1.7.", "scatter": "Independent searches of one solute's outer waters scatter by about 6 kJ/mol, which here is a standard deviation of about 1.5 in the value.", "log₁₀ K of binding": {"ωB97M-V": 0.3, "PBE0-D3(BJ)": -0.4, "r²SCAN-D4": -0.4}, "agreement": "The 3 methods differ in sign, and span 0.7. They share the structures and the model of the water, whose errors aren't in that spread."}, {"model": "with no outer waters", "equation": "[Sn(SO₄)(H₂O)₃] + SO₄²⁻ ⇌ [Sn(SO₄)₂]²⁻ + 3 H₂O", "known_error": "Against 553 binding constants that were measured, or follow from measured constants, ωB97M-V's values with no outer waters were 9.3 powers of ten off on average (185% of their mean size), with a mean error of +9.3. The other methods' average misses were: PBE0-D3(BJ) 10.0, r²SCAN-D4 10.1, LC-ωPBE-D3(BJ) 10.4, CCSD(T) 9.1 (on 188). Between like-charged cases that differ only in the ion or the ligand, the 2741 changes were off by 121% of their measured mean size, and 93% of the 1754 of a power of ten or more had the right sign. Within one oxidation state, the 2708 changes were off by 120% of their measured mean size, and 93% of the 1736 of a power of ten or more had the right sign. The check of ωB97M-V, whose marks were 2 powers of ten, 50% and 85%, was missed. For the 270 with a ligand that we class, like this one, as binding by one donor, the mean error was +6.9, with a standard deviation of 5.1. For the 9 with this case's charges, the mean error was +9.2, with a standard deviation of 4.6. For the 15 with this ion, the mean error was +10.8, with a standard deviation of 7.8. For the 24 with this ligand, the mean error was +8.6, with a standard deviation of 3.5.", "log₁₀ K of binding": {"ωB97M-V": 9.9, "PBE0-D3(BJ)": 9.1, "r²SCAN-D4": 9.4, "LC-ωPBE-D3(BJ)": 10.1, "CCSD(T)": 12.6}, "agreement": "The 5 methods agree in sign, and span 3.5, or 35% of ωB97M-V's value. They share the structures and the model of the water, whose errors aren't in that spread.", "in_another_continuum": {"ωB97M-V in C-PCM": 14.1}}], "free_energy's_parts_kJ_per_mol": {"ωB97M-V energy in a vacuum": -308.1, "ωB97M-V SMD solvation": 302.1, "B3LYP-D4 nuclear motion, with spin and symmetry": -50.4, "total with no outer waters": -56.3, "ωB97M-V change to the model with outer waters": 54.4, "total with 12 outer waters": -1.9}, "species": [{"species": "[Sn(SO₄)(H₂O)₃]", "spin": "singlet", "coordination_number": 4, "shape": "distorted seesaw", "bonds_to_the_centre": [{"donor": "sulfuryl O of SO₄", "B3LYP-D4_lengths_Å": [2.179], "ωB97M-V_bond_orders": [0.48]}, {"donor": "H₂O", "B3LYP-D4_lengths_Å": [2.311, 2.467, 2.519], "ωB97M-V_bond_orders": [0.36, 0.27, 0.23]}], "ωB97M-V_charges_e": {"Sn": 1.22, "SO₄": -1.52, "H₂O, on average": 0.1}, "most_positive_proton": {"on": "O", "ωB97M-V_charge_e": 0.432, "B3LYP-D4_bond_length_Å": 0.973}, "ωB97M-V_levels_eV": {"highest filled": -10.157, "lowest empty": 0.493}, "ωB97M-V_dipole_D": 19.37, "ωB97M-V_SMD_solvation_energy_kJ_per_mol": -224.9, "CCSD_T1_diagnostic": 0.0152, "B3LYP-D4_zero_point_energy_kJ_per_mol": 237.8, "symmetry_number": 1, "searched": {"relaxations by the learned potential": 660, "constitutions ranked by DFT": 52, "forms that DFT began to relax": 14}, "other_forms": [{"form": "[Sn(SO₄)(H₂O)₂]", "spin": "singlet", "shape": "trigonal pyramidal", "donors": {"sulfuryl O of SO₄": 1, "H₂O": 2}, "free_energy_above_it_with_no_outer_waters_kJ_per_mol": {"ωB97M-V": 1.3, "PBE0-D3(BJ)": -0.1, "r²SCAN-D4": 2.9, "LC-ωPBE-D3(BJ)": -2.0}}], "its_clusters_with_outer_waters": [{"hydrogen_bonds_given_to_the_outer_waters": 3, "hydrogen_bonds_taken_from_them": 5, "ωB97M-V_charge_on_them_e": 0.03, "B3LYP-D4_bonds_to_the_centre_Å": {"sulfuryl O of SO₄": [2.22], "H₂O": [2.287, 2.434, 2.492]}, "ωB97M-V_chemical_potential_less_that_with_no_outer_waters_kJ_per_mol": -4.1}]}, {"species": "SO₄²⁻", "spin": "singlet", "ωB97M-V_most_negative_donor's_charge_e": -1.14, "ωB97M-V_levels_eV": {"highest filled": -9.054, "lowest empty": 1.174}, "ωB97M-V_dipole_D": 0.01, "ωB97M-V_SMD_solvation_energy_kJ_per_mol": -984.4, "CCSD_T1_diagnostic": 0.0166, "B3LYP-D4_zero_point_energy_kJ_per_mol": 39.5, "symmetry_number": 12, "searched": {"relaxations by the learned potential": 176, "constitutions ranked by DFT": 1, "forms that DFT began to relax": 1}, "its_clusters_with_outer_waters": [{"hydrogen_bonds_given_to_the_outer_waters": 0, "hydrogen_bonds_taken_from_them": 10, "ωB97M-V_charge_on_them_e": -0.57, "ωB97M-V_chemical_potential_less_that_with_no_outer_waters_kJ_per_mol": -30.4}, {"hydrogen_bonds_given_to_the_outer_waters": 0, "hydrogen_bonds_taken_from_them": 9, "ωB97M-V_charge_on_them_e": -0.55, "ωB97M-V_chemical_potential_less_that_with_no_outer_waters_kJ_per_mol": -24.2}, {"hydrogen_bonds_given_to_the_outer_waters": 0, "hydrogen_bonds_taken_from_them": 10, "ωB97M-V_charge_on_them_e": -0.57, "ωB97M-V_chemical_potential_less_that_with_no_outer_waters_kJ_per_mol": -30.1}]}, {"species": "[Sn(SO₄)₂]²⁻", "spin": "singlet", "coordination_number": 4, "shape": "distorted pyramidal, with the ion at the apex", "bonds_to_the_centre": [{"donor": "sulfuryl O of SO₄", "B3LYP-D4_lengths_Å": [2.242, 2.243, 2.44, 2.445], "ωB97M-V_bond_orders": [0.41, 0.41, 0.27, 0.27]}], "ωB97M-V_charges_e": {"Sn": 1.15, "SO₄, on average": -1.57}, "ωB97M-V_levels_eV": {"highest filled": -9.817, "lowest empty": 0.685}, "ωB97M-V_dipole_D": 14.97, "ωB97M-V_SMD_solvation_energy_kJ_per_mol": -814.7, "CCSD_T1_diagnostic": 0.0173, "B3LYP-D4_zero_point_energy_kJ_per_mol": 85.9, "symmetry_number": 2, "searched": {"relaxations by the learned potential": 308, "constitutions ranked by DFT": 25, "forms that DFT began to relax": 9}, "other_forms": [{"form": "[Sn(SO₄)₂(H₂O)₂]²⁻", "spin": "singlet", "shape": "seesaw", "donors": {"sulfuryl O of SO₄": 2, "H₂O": 2}, "free_energy_above_it_with_no_outer_waters_kJ_per_mol": {"ωB97M-V": 1.1, "PBE0-D3(BJ)": -7.6, "r²SCAN-D4": -10.6, "LC-ωPBE-D3(BJ)": 1.2}}, {"form": "[Sn(SO₄)₂(H₂O)]²⁻", "spin": "singlet", "shape": "seesaw", "donors": {"sulfuryl O of SO₄": 3, "H₂O": 1}, "free_energy_above_it_with_no_outer_waters_kJ_per_mol": {"ωB97M-V": 2.6, "PBE0-D3(BJ)": 1.0, "r²SCAN-D4": -1.6, "LC-ωPBE-D3(BJ)": 3.1}}], "B3LYP-D4_harmonic_wavenumbers_cm⁻¹": "37 62 68 80 84 96 130 208 217 390 392 462 464 560 565 582 585 612 623 868 873 935 938 1094 1105 1167 1168", "B3LYP-D4_atoms_Å": "Sn 0.000 0.000 0.000; O -2.242 -0.036 0.057; S -2.547 0.571 1.440; O -3.257 1.836 1.272; O -3.291 -0.396 2.244; O -1.158 0.792 1.997; O -0.022 2.176 -0.540; S -0.300 2.141 -2.056; O -0.362 0.655 -2.327; O 0.812 2.765 -2.770; O -1.582 2.784 -2.331", "forms_compared_with_outer_waters": {"about": "Each is from its own search, and as DFT left it. Their free energies are by ωB97M-V and the learned potential's vibrations, and are unsure by about 10 kJ/mol. ", "forms": [{"form": "[Sn(SO₄)₂(H₂O)₂]²⁻", "spin": "singlet", "shape": "seesaw", "donors": {"sulfuryl O of SO₄": 2, "H₂O": 2}, "free_energy_kJ_per_mol": 0}, {"form": "[Sn(SO₄)₂(H₂O)₃]²⁻", "spin": "singlet", "shape": "square pyramidal", "donors": {"sulfuryl O of SO₄": 2, "H₂O": 3}, "free_energy_kJ_per_mol": 6}]}, "its_clusters_with_outer_waters": [{"its_form_in_this_cluster": {"form": "[Sn(SO₄)₂(H₂O)₂]²⁻", "spin": "singlet", "shape": "seesaw", "donors": {"sulfuryl O of SO₄": 2, "H₂O": 2}}, "hydrogen_bonds_given_to_the_outer_waters": 2, "hydrogen_bonds_taken_from_them": 11, "ωB97M-V_charge_on_them_e": -0.39, "B3LYP-D4_bonds_to_the_centre_Å": {"sulfuryl O of SO₄": [2.197, 2.301], "H₂O": [2.283, 2.575]}, "ωB97M-V_chemical_potential_less_that_with_no_outer_waters_kJ_per_mol": -5.1}], "the_first_cluster's_B3LYP-D4_atoms_Å": "Sn 0.000 0.000 0.000; O -3.046 -0.318 0.771; S -2.569 0.387 1.975; O -3.137 1.739 2.072; O -2.844 -0.391 3.205; O -1.049 0.506 1.863; O 0.151 2.297 -0.013; S 0.296 3.096 -1.285; O 0.195 2.169 -2.430; O 1.621 3.765 -1.265; O -0.783 4.109 -1.316; O -2.558 0.857 5.685; H -1.636 1.153 5.708; H -2.657 0.442 4.800; O 1.980 5.127 -3.772; H 1.940 4.717 -2.884; H 1.291 4.644 -4.276; O 0.285 -2.166 1.362; H 0.039 -2.099 2.326; H 1.165 -2.572 1.327; O 3.394 2.296 0.232; H 4.078 1.954 -0.365; H 2.805 2.850 -0.338; O -0.621 -1.911 3.884; H -1.447 -1.405 3.700; H -0.921 -2.755 4.255; O -2.449 4.273 -3.560; H -1.827 4.311 -2.800; H -2.856 3.384 -3.450; O 1.876 0.394 1.240; H 2.491 1.097 0.852; H 2.413 -0.398 1.407; O -3.215 3.142 -0.319; H -2.313 3.478 -0.516; H -3.162 2.674 0.544; O -0.050 3.453 -4.898; H -0.923 3.847 -4.687; H 0.106 2.885 -4.111; O -4.519 5.207 -1.746; H -3.894 5.058 -2.485; H -4.226 4.538 -1.092; O -3.470 1.784 -2.696; H -4.409 1.618 -2.870; H -3.445 2.165 -1.784; O -2.282 -3.017 0.425; H -2.635 -2.109 0.534; H -1.346 -2.919 0.687"}], "run_times": ["a search by a learned potential (OrbMol-v2, with a cheap continuum), with single points by B3LYP-D4 in C-PCM water in PySCF (18 atoms): 180 s on 16 vCPUs (AMD EPYC).", "relaxation of the likeliest forms by B3LYP-D4 in C-PCM water, in PySCF, 4 runs (15 to 18 atoms): 199 to 712 s each on 8 vCPUs (AMD EPYC, Intel Xeon).", "a search by a learned potential (OrbMol-v2, with a cheap continuum), with single points and forces by B3LYP-D4 in C-PCM water in PySCF, 3 runs (15 to 20 atoms): 157 to 473 s each on 16 vCPUs (AMD EPYC, Intel Xeon).", "a search by a learned potential (OrbMol-v2, with a cheap continuum), with single points by B3LYP-D4 in C-PCM water in PySCF, 2 runs (3 to 5 atoms): 18 to 42 s each on 8 vCPUs (AMD EPYC).", "relaxation of the likeliest forms by B3LYP-D4 in C-PCM water, in PySCF, 2 runs (3 to 5 atoms): 17 to 28 s each on 4 vCPUs (AMD EPYC).", "vibrations by B3LYP-D4 in C-PCM water, in PySCF, 2 runs (3 to 5 atoms): 5 to 33 s each on 4 vCPUs (AMD EPYC).", "def2-TZVPD single points in PySCF, in four functionals in SMD water, and in ωB97M-V also in C-PCM and a vacuum, 10 runs (3 to 17 atoms): 11 to 887 s each on 4 vCPUs (AMD EPYC, Intel Xeon).", "vibrations by B3LYP-D4 in C-PCM water, in PySCF, 5 runs (11 to 17 atoms): 121 to 546 s each on 16 vCPUs (AMD EPYC, Intel Xeon).", "a search for forms with more bound waters by a learned potential (OrbMol-v2, with a cheap continuum), with single points by B3LYP-D4 in C-PCM water in PySCF, 2 runs (18 to 20 atoms): 39 to 73 s each on 8 vCPUs (AMD EPYC, Intel Xeon).", "a search of outer waters by a learned potential (OrbMol-v2, with a cheap continuum), 7 runs (41 to 56 atoms): 502 to 1,206 s each on 32 vCPUs (AMD EPYC, Intel Xeon).", "relaxation with outer waters by B3LYP-D4 in C-PCM water, in PySCF, 5 runs (41 to 51 atoms): 546 to 2,242 s each on 16 vCPUs (AMD EPYC, Intel Xeon).", "vibrations with outer waters by B3LYP-D4 in C-PCM water, in PySCF, 7 runs (41 to 51 atoms): 1,433 to 2,178 s each on 32 vCPUs (AMD EPYC, Intel Xeon).", "def2-TZVPD single points in PySCF, in three functionals in SMD water, 4 runs (41 to 51 atoms): 486 to 1,117 s each on 16 vCPUs (AMD EPYC, Intel Xeon).", "relaxation with outer waters by B3LYP-D4 in C-PCM water, in PySCF, 2 runs (53 to 56 atoms): 871 to 1,315 s each on 32 vCPUs (AMD EPYC, Intel Xeon).", "def2-TZVPD single points in PySCF, in three functionals in SMD water, 3 runs (47 to 56 atoms): 561 to 1,751 s each on 32 vCPUs (AMD EPYC, Intel Xeon)."]}